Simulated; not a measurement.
{"fragment": "Ni(CH3N(CH3)CH2CHN(CH3)CH3)Cl2", "formula": "NiC6H15N2Cl2", "face": "δ-Ni₂Si(100)", "about": "Part of a network of reactions for the thermal atomic layer deposition of Ni2Si on itself. The slab was cut from the crystal at rev-vdW-DF2's lattice (a = 5.016, b = 3.715, c = 7.040 Å), and is 6.9 Å thick, with its lowest 44% of atoms held and Ni outermost. In rev-vdW-DF2 it had the lowest surface energy, by only 1 to 3%, of 57 endings of 9 low-index faces that aren't polar, each in its smallest cell, at chemical potentials midway between those of the film's equilibria with its two neighbouring solids. In rev-vdW-DF2's tests of this slab with Cl, CO and an adatom, a finer k-mesh than the energies' moved an energy of adsorption by up to 0.007 eV (0.5%), a wider cell (where the site was the same) by 0.009 eV (0.7%), and more held layers by 0.07 eV (5.0%), where the percentages are of those energies' mean size. The film is taken to be this form of the crystal, though it may grow in another, or be amorphous.", "method": "Plane-wave PAW DFT. rev-vdW-DF2 made the structures and vibrations, from starts that learned potentials proposed, and r²SCAN+rVV10, optB88-vdW and RPBE are single points on those structures. optB88-vdW is close kin to rev-vdW-DF2, so their agreement shows little, and RPBE has no dispersion, so it binds large fragments too weakly. A star marks what is adsorbed. Each fragment is alone in its cell on a clean face, where a film that grows is crowded and rough. Energies are electronic, with no zero-point energy unless they say so. The slab is Ni72Si36, with its lowest 48 atoms held, in a cell of 1.57 nm² by 25 Å, with a dipole correction. Its k-mesh is 2×2 shifted for structures and 2×2 shifted for energies, which are extrapolated from a Gaussian smearing of 0.2 eV. Each energy had a search for lower electronic states. rev-vdW-DF2's also tested for a magnet, and the other methods have spin only where it found one. Free molecules and solids were relaxed in rev-vdW-DF2 too, in cells and meshes of their own, and each method has one cutoff for them and the slab. Atoms count as bonded within 1.22 times the sum of their covalent radii plus 0.1 Å, and hollows of different stacking aren't told apart. Wavenumbers are with the slab held still, so by the reduced mass the stretch of a bond to one of its atoms is too low, by up to about half where that atom is much the lighter.", "search": "The learned potential PET-MAD relaxed 112 starts, which were made by docking it at random sites. It then tried 96 changes to the lowest. Another learned potential relaxed 144 more starts. DFT relaxed 5 of the proposed structures. Its state came from none of those searches' starts, but from a second search or a saddle's descent.", "known_errors": ["Against 9 binding energies of H, O and small molecules on Ru, Rh and Ir, derived from measurements, the mean absolute error was 0.33 eV (29% of the mean size) in rev-vdW-DF2, 0.49 (43%) in r²SCAN+rVV10, 0.33 (29%) in optB88-vdW and 0.29 (25%) in RPBE. In rev-vdW-DF2, all of them were too strong. RPBE's error is mostly that of NH₃ and two alkanes, which it binds too weakly or not at all. In rev-vdW-DF2, 7 differences between them of over 0.2 eV (0.61 on average) were 25% off, and 100% had the right sign. So rev-vdW-DF2 missed our pass mark (0.2 eV and 25%, with differences under 50% off and 85% right in sign). Trends between faces are barely tested. No measured case had a halogen, a precursor or a large ligand, or was on Mo or a compound.", "In all 26 whole reactions that were checked against tabulated enthalpies (of metal halides, carbonyls and RuO₄), all four methods put the way from the gaseous precursor to the film too far uphill, by a mean 1.6 to 1.9 eV a molecule (47% to 57% of the mean size). Their spread doesn't show this error, and how it's shared among the steps is unknown.", "A random 75 early fragments were searched again, about three times as hard and from another seed. In rev-vdW-DF2 that found a state over 0.1 eV lower (3% of a mean formation energy) in 6 of them, by at most 0.8 eV. The larger ones among them had had about 50 to 65 starts on PET-MAD, where later ones have 112."], "first_starts_that_became_something_else_on_PET-MAD": {"Ni(CH3N(CH3)CH2CHN(CH3)CH3)Cl* + Cl*": 18, "Ni(CH3N(CH3)CH2CHN(CH3)CH3)* + 2 Cl*": 9, "NiCl2* + CH3N(CH3)CH2CHN(CH3)CH3*": 1, "Ni(CH3N(CH3)CH2CHClN(CH3)CH3)* + Cl*": 1}, "formation_energy_eV": {"reaction": "Ni(solid) + 6 CH4(g) + 2 NH3(g) + 2 HCl(g) → Ni(CH3N(CH3)CH2CHN(CH3)CH3)Cl2* + 8.5 H2(g)", "rev-vdW-DF2": 1.89, "r²SCAN+rVV10": 2.2, "optB88-vdW": 1.71, "RPBE": 5.91, "range": "4.20 eV, 143% of their mean size (0.49 eV without RPBE)", "signs": "agree"}, "in_rev-vdW-DF2": {"bonded": "Ni to 3 Ni and 2 Si; C to 1 Ni; N to 1 Ni; Cl to 1 Ni; Cl to 2 Ni", "bonds_to_the_slab_Å": {"Ni1–Si(s)": [2.24, 2.49], "Ni1–Ni(s)": [2.65, 2.68, 2.7], "C11–Ni(s)": [2.0], "N16–Ni(s)": [2.03], "Cl25–Ni(s)": [2.28], "Cl26–Ni(s)": [2.38, 2.38]}, "own_bonds_Å": {"Ni1–N6": 2.18, "C2–N6": 1.48, "N6–C7": 1.48, "N6–C11": 1.47, "C11–C13": 1.53, "C13–N16": 1.49, "N16–C17": 1.49, "N16–C21": 1.48, "Ni1–Cl25": 2.52, "Ni1–Cl26": 2.43}, "bader_charge_e": -0.77, "bader_charges_e": {"Ni1": 0.29, "C2": 0.29, "N6": -0.94, "C7": 0.29, "C11": 0.15, "C13": 0.29, "N16": -0.92, "C17": 0.29, "C21": 0.3, "Cl25": -0.55, "Cl26": -0.52}, "work_function_eV": {"clean": 4.96, "with_it": 4.09}, "d_band_centre_of_the_bonded_atoms_when_clean_eV": -1.55, "largest_move_of_a_slab_atom_Å": 0.54, "wavenumbers_cm-1": "59 68 72 88 112 117 124 128 139 155 181 187 194 199 203 225 230 239 253 266 294 296 306 347 429 435 460 502 544 571 799 838 929 953 965 991 998 1035 1062 1079 1080 1107 1143 1155 1179 1213 1228 1251 1320 1365 1378 1389 1403 1408 1416 1423 1427 1432 1440 1443 1446 1447 1452 2822 2892 2897 2906 2916 2961 2966 2981 2990 3007 3008 3024 3032 3042 3062", "poses_and_their_eV_above_it_on_the_structures_mesh": [["Ni to 3 Ni and 2 Si; C to 1 Ni; N to 1 Ni; Cl to 1 Ni; Cl to 2 Ni", 0.0], ["Ni to 3 Ni and 1 Si; C to 1 Si; N to 1 Ni; Cl to 1 Ni; Cl to 2 Ni", 0.46], ["Ni to 3 Ni and 1 Si; C to 1 Ni; N to 1 Ni; Cl to 1 Ni (×2)", 0.52], ["Ni to 4 Ni and 1 Si; N to 1 Ni (×2); Cl to 1 Ni (×2)", 0.68]], "structure_Å": "Ni1 0.00 0.00 0.69; C2 2.10 -1.54 2.39; H3 2.35 -2.17 3.26; H4 2.47 -2.03 1.47; H5 2.61 -0.57 2.50; N6 0.64 -1.32 2.30; C7 0.16 -0.84 3.61; H8 0.63 0.13 3.83; H9 -0.92 -0.71 3.59; H10 0.44 -1.56 4.41; C11 -0.09 -2.50 1.80; H12 -1.15 -2.24 1.94; C13 0.19 -3.81 2.52; H14 1.19 -4.21 2.25; H15 0.16 -3.69 3.62; N16 -0.81 -4.85 2.13; C17 -2.12 -4.58 2.78; H18 -2.52 -3.61 2.46; H19 -2.01 -4.58 3.88; H20 -2.84 -5.35 2.48; C21 -0.34 -6.17 2.59; H22 -0.21 -6.17 3.69; H23 -1.07 -6.94 2.31; H24 0.62 -6.41 2.10; Cl25 -2.30 0.15 1.70; Cl26 1.00 1.95 1.73; Ni(s) -0.69 -0.78 -1.81; Ni(s) 0.64 1.36 -1.50; Si(s) -1.54 1.34 -0.73; Si(s) 1.59 -0.65 -0.76; Ni(s) 0.24 -2.52 -0.17; Ni(s) -1.01 -4.73 0.12; Ni(s) -2.79 -0.59 -0.40; Ni(s) -0.22 3.11 0.05; Ni(s) 2.59 1.36 0.06"}, "doubts": ["Some of these results are doubtful; see the notes after them."], "notes_on_the_results": {"doubts": ["In DFT 1 of its 5 starts didn't stay whole, and the lowest of those became Ni(CH3N(CH3)CH2CHN(CH3)CH3)Cl* + Cl*, so this minimum may be a high and short-lived one, whose energy is no guide to how strongly the face binds it."]}, "run_times": ["a search for a fragment's poses with the learned potential PET-MAD (134 atoms): 1,446 s on 16 vCPUs (Intel Xeon).", "relaxations with a learned potential, and not DFT (134 atoms): 22 s on one shared H100.", "rev-vdW-DF2 relaxation of a slab, 6 runs (108 to 134 atoms): 70 to 1,011 s each on 16 vCPUs (AMD EPYC, Intel Xeon).", "rev-vdW-DF2 single point on a slab, with a search for lower electronic states, 3 runs (108 to 134 atoms): 65 to 900 s each on 16 vCPUs (AMD EPYC, Intel Xeon).", "r²SCAN+rVV10 single point on a slab, with a search for lower electronic states, 2 runs (108 to 134 atoms): 272 to 384 s each on 16 vCPUs (AMD EPYC, Intel Xeon).", "optB88-vdW single point on a slab, with a search for lower electronic states, 2 runs (108 to 134 atoms): 65 to 76 s each on 16 vCPUs (AMD EPYC).", "RPBE single point on a slab, with a search for lower electronic states, 2 runs (108 to 134 atoms): 40 to 70 s each on 16 vCPUs (AMD EPYC).", "rev-vdW-DF2 force constants of an adsorbate by finite differences in the DFT code, 5 runs (134 atoms): 811 to 3,412 s each on 16 vCPUs (AMD EPYC, Intel Xeon)."]}